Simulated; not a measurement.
{"reaction": "InBr2 → InBr + Br", "what": "Loss of Br from indium dibromide as a radical, in the gas", "about": "Each species is calculated as one uncharged molecule in vacuum, in its lowest form found, whatever its form in a real solid, liquid or vapour. Molecules are chosen to fill series, and some have never been made.", "series": ["Loss of Br from MBr2 as a radical, in the gas", "Loss of X from InX2 as a radical, in the gas", "Loss of Br from InBrₙ as a radical, in the gas"], "method": {"program": "The DFT code, in Gaussian basis sets, with all electrons and scalar relativity (X2C).", "structures": "Shapes, conformers and spins were searched with the learned potential OrbMol-v2. The lowest few of each spin were then relaxed in PBE0-D3(BJ), which also gave the harmonic vibrations. That used x2c-TZVPPall on C and H, and the energies' basis on other atoms.", "energies": "Single points on those structures, each with a search for lower electronic states, in x2c-TZVPPall (quadruple zeta from K on) with added diffuse functions, and with no counterpoise correction. Open shells are unrestricted, and so is a singlet where that lowers it. Each species has the spin that is lowest in ωB97M-V, which is the main method. ωB97M(2) is a double hybrid.", "CCSD(T)": "On restricted Hartree–Fock orbitals, in x2c-TZVPPall, plus MP2's change on going to x2c-QZVPPall with added diffuse functions. Hf to Hg instead have cc-pwCVTZ-PP and cc-pwCVQZ-PP, with core potentials. The valence is correlated, with any shells just under it, and the rest is frozen. It isn't extrapolated to a complete basis.", "thermal_terms": "An ideal gas at 1 bar, of rigid rotors with PBE0-D3(BJ)'s unscaled harmonic vibrations. The entropy of modes under about 100 cm⁻¹ is damped by Grimme's formula. Only one conformer counts, so entropies and free energies of floppy molecules are rough. All the methods share these terms, and the spin–orbit shift.", "charges_and_bond_orders": "Intrinsic charges and spin populations come from the DFT code's own form of intrinsic atomic orbitals, and bond orders are Wiberg–Mayer indices in similar orbitals.", "spin_orbit_coupling": "Its shift is that of self-consistent two-component PBE0, in a triple-zeta basis with spin–orbit core potentials on heavy atoms. A light degenerate radical has its first-order lowering instead, and a free F, Cl or Br atom has its hydride's shift plus that lowering (an atom's from the DFT code's built-in PBE atom)."}, "check_against_measurements": "This reaction counts as unchecked, as the check had too few cases like it. On 36 measured main-group bond enthalpies (nearly all to H, halogens or alkyls, and none of them to Ga or In), ωB97M-V is off by a mean of 10 kJ/mol (3.1%), and passes the marks that were set beforehand.", "check_of_the_search": "Of 139 random reactions that were searched again, with 2.5 times the effort and other random starts, 0 of 263 species and 2 of 32 saddles came out over 4 kJ/mol lower. The largest fall in a barrier was 41 kJ/mol (13%). The reaction enthalpies moved by a mean of 0.1 kJ/mol (0.04%). That leaves out 1 whose repeat hadn't ended.", "products_less_reactants": {"enthalpy_at_298_K_kJ_per_mol": {"ωB97M-V": 135.4, "PBE0-D3(BJ)": 150.9, "r²SCAN-D4": 162.0, "ωB97M(2)": 138.8, "CCSD(T)": 128.1}, "agreement": "The 5 values agree on its sign. They span 34 kJ/mol, or 25% of ωB97M-V's.", "its_parts_kJ_per_mol": {"ωB97M-V electronic energy": 150.3, "spin–orbit shift": -14.6, "PBE0-D3(BJ) zero-point energy": -1.8, "heating to 298 K": 1.5}, "PBE0-D3(BJ)_entropy_at_298_K_J_per_mol_K": 102, "ωB97M-V_Gibbs_energy_at_1_bar_kJ_per_mol": {"298 K": 105, "500 K": 83, "700 K": 62}, "D3(BJ)_dispersion's_part_of_PBE0's_value_kJ_per_mol": 4.2}, "the_broken_bond_in_PBE0-D3(BJ)": {"ligand": "Br", "distances_Å": {"In–Br": 2.501}, "bond_order": 1.01, "relaxed_force_constant_N_per_m": 146, "ligand's_intrinsic_charge_e": -0.29, "ligand's_Bader_charge_e": -0.49, "electronic_energy_to_part_the_unrelaxed_fragments_kJ_per_mol": 166, "their_relaxation_afterwards_kJ_per_mol": {"the rest": -2, "the ligand": 0}}, "ceilings_on_the_rate": {"method": "A rough ceiling, as no path was searched: the equilibrium constant, times the rate at which the two products would rejoin if every collision of hard spheres 5 Å across did so, and at most kT/h. A barrier to rejoining, a change of spin or the need to line up makes the real rate lower, perhaps by powers of ten. It's the forward rate alone, in the high-pressure limit, so a small molecule at a reactor's pressure can be far slower, and a surface far faster. The rates aren't checked against measurements, and an error of 10 kJ/mol changes one 8-fold at 300 °C. The methods share their entropies, whose error can be tenfold too, and isn't in the spread.", "200 °C": {"log10_of_the_rate_per_s": {"ωB97M-V": 0.2, "PBE0-D3(BJ)": -1.5, "r²SCAN-D4": -2.8, "ωB97M(2)": -0.2, "CCSD(T)": 1.0}, "spread_across_methods_in_powers_of_ten": 3.7, "in_ωB97M-V": {"set_by": "the products' parting", "ΔH_kJ_per_mol": 136, "log10_of_the_prefactor_of_exp(−ΔH/RT)_per_s": 15.1}}, "300 °C": {"log10_of_the_rate_per_s": {"ωB97M-V": 2.8, "PBE0-D3(BJ)": 1.4, "r²SCAN-D4": 0.4, "ωB97M(2)": 2.5, "CCSD(T)": 3.4}, "spread_across_methods_in_powers_of_ten": 3.1, "in_ωB97M-V": {"set_by": "the products' parting", "ΔH_kJ_per_mol": 136, "log10_of_the_prefactor_of_exp(−ΔH/RT)_per_s": 15.1}}, "400 °C": {"log10_of_the_rate_per_s": {"ωB97M-V": 4.6, "PBE0-D3(BJ)": 3.4, "r²SCAN-D4": 2.5, "ωB97M(2)": 4.3, "CCSD(T)": 5.2}, "spread_across_methods_in_powers_of_ten": 2.6, "in_ωB97M-V": {"set_by": "the products' parting", "ΔH_kJ_per_mol": 136, "log10_of_the_prefactor_of_exp(−ΔH/RT)_per_s": 15.1}}}, "species": [{"species": "InBr2", "name": "indium dibromide", "formula": "Br2In", "spin": "doublet", "⟨S²⟩_in_ωB97M-V": 0.757, "starts_relaxed": {"by the learned potential": 8, "by DFT, until clearly higher": 3}, "in_PBE0-D3(BJ)": {"bonds_to_the_centre": [{"ligand": "Br", "count": 2, "distances_Å": {"In–Br": 2.501}, "bond_order": 1.01, "relaxed_force_constant_N_per_m": 146, "ligand's_intrinsic_charge_e": -0.29}], "angles_degrees": {"Br–In–Br": [121]}, "centre's_charge_e": {"intrinsic": 0.58, "Bader": 0.99}, "centre's_intrinsic_spin_population": 0.61, "dipole_moment_D": 2.24, "highest_filled_level_eV": -6.85, "orbital_gap_eV": 2.46, "zero_point_energy_kJ_per_mol": 3.1, "entropy_at_298_K_J_per_mol_K": 333, "strongest_harmonic_infrared_bands_[cm⁻¹,km/mol]": [[209, 9], [250, 49]], "atoms_Å": "In 0.000 0.000 0.000; Br -2.339 -0.583 0.664; Br 1.312 -1.497 -1.514"}}, {"species": "InBr", "name": "indium monobromide", "formula": "BrIn", "spin": "singlet", "spins_tried": ["singlet", "triplet"], "starts_relaxed": {"by the learned potential": 14, "by DFT, until clearly higher": 2}, "in_PBE0-D3(BJ)": {"bonds_to_the_centre": [{"ligand": "Br", "count": 1, "distances_Å": {"In–Br": 2.56}, "bond_order": 1.03, "relaxed_force_constant_N_per_m": 131, "ligand's_intrinsic_charge_e": -0.4}], "centre's_charge_e": {"intrinsic": 0.4, "Bader": 0.64}, "dipole_moment_D": 3.5, "highest_filled_level_eV": -7.09, "orbital_gap_eV": 5.2, "zero_point_energy_kJ_per_mol": 1.3, "entropy_at_298_K_J_per_mol_K": 260, "strongest_harmonic_infrared_bands_[cm⁻¹,km/mol]": [[217, 45]], "atoms_Å": "In 0.000 0.000 0.000; Br -0.626 -2.160 1.223"}}, {"species": "Br", "name": "bromine atom", "formula": "Br", "smiles": "[Br]", "spin": "doublet", "⟨S²⟩_in_ωB97M-V": 0.752}], "run_times": ["search over shapes, conformers and spins, with the learned potential OrbMol-v2, 2 runs (2 to 3 atoms): 11 to 18 s each on 4 vCPUs (AMD EPYC).", "PBE0-D3(BJ) relaxations and vibrations, in the DFT code, 3 runs (1 to 3 atoms): 7 to 292 s each on 4 vCPUs (AMD EPYC, Intel Xeon).", "single points in four functionals, with PBE0's charges and bond orders, in the DFT code, 3 runs (1 to 3 atoms): 12 to 66 s each on 4 vCPUs (AMD EPYC, Intel Xeon).", "PBE0 single points without and with spin–orbit coupling, in the DFT code, 3 runs (2 to 3 atoms): 3 to 35 s each on 4 vCPUs (AMD EPYC).", "CCSD(T) in a triple-zeta basis, and MP2 in a quadruple-zeta one, in the DFT code (3 atoms): 35 s on 8 vCPUs (AMD EPYC).", "CCSD(T) in a triple-zeta basis, and MP2 in a quadruple-zeta one, in the DFT code, 2 runs (1 to 2 atoms): 4 to 10 s each on 4 vCPUs (AMD EPYC).", "PBE0-D3(BJ) single points of the two unrelaxed fragments, in the DFT code (2 atoms): 9 s on 4 vCPUs (AMD EPYC)."]}